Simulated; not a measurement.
{"formula": "Y2Se3", "space_group": "C2/m", "property": "orbital make-up of the electronic states", "method": {"name": "r²SCAN+rVV10, with Löwdin's projections of the states", "program": "our DFT code", "known_error": "In our tests on 61 crystals, our DFT code and VASP agreed within 0.05 eV on a centre and 1 point on a share nine times in ten, but another choice of orbitals often changes a share by 10 to 60% of itself, and typically moves a centre by 0.1 eV, or by 0.3 for an early metal's d and 0.7 for a metal's p."}, "notes": ["Our DFT code projects the states on free atoms' orbitals, made orthogonal by Löwdin's method, and our own script averages over energy, so counts and shares are approximate.", "A shell's centre is the mean energy of the middle 80% of its filled states, over all its element's atoms, and its marks are the means around their 10% and 90% points. Its count includes its share of the bonds, so a formally empty shell has one too.", "Energies are from the valence-band top, and states are counted down to −17 eV. A shell may have gaps between its marks, so its centre is a mean and needn't be a level. Weight in a distant band can pull a mark far out, and the centre too.", "The shares of the highest filled and the lowest empty state are means over any states that are degenerate with them. Those within 0.3 eV can differ, since a flatter band nearby can outweigh that state.", "The rest of the states lies in shells that aren't named, such as most elements' outer s, or in no orbital, as between the atoms. Most metals' empty p shells aren't projected on, so their neighbours' counts and shares take in part of that weight.", "The d shell of Y is wide enough to take in part of the neighbours' states, so its weight in the filled states can be too high.", "These states are calculated without spin–orbit coupling, which would split Se 4p.", "The remaining notes are on the crystal's structure and ground state.", "The gap in r²SCAN+rVV10 is typically 20 to 30% too narrow, by our tests."], "values": {"filled_shells": {"Y 4d": {"electrons_per_atom": 1.8, "centre_eV": null, "lower_mark_eV": null, "upper_mark_eV": -1.1}, "Se 4p": {"electrons_per_atom": 4.7, "centre_eV": -1.84, "lower_mark_eV": -3.1, "upper_mark_eV": -0.7}}, "shares_within_0.3_eV_of_the_valence_band_top_percent": {"Se 4p": 94, "Y 4d": 4, "the rest": 2}, "shares_within_0.3_eV_of_the_conduction_band_bottom_percent": {"Y 4d": 89, "Se 4p": 7, "the rest": 4}, "shares_of_the_highest_filled_state_percent": {"Se 4p": 98, "Y 4d": 1, "the rest": 2}, "shares_of_the_lowest_empty_state_percent": {"Y 4d": 91, "Se 4p": 4, "the rest": 5}}, "structure": {"cell": {"a": 7.066, "b": 12.226, "c": 6.989, "beta": 109.53}, "sites": [["Y", "2a", 0, 0, 0], ["Y", "2d", 0, 0.5, 0.5], ["Y", "4g", 0, 0.3316, 0], ["Se", "4i", 0.2584, 0, 0.7535], ["Se", "8j", 0.2491, 0.3364, 0.7547]], "relaxed_in": "r²SCAN+rVV10", "starting_structure": "a calculated one from the Alexandria database"}, "ground_state": {"method": "r²SCAN+rVV10", "program": "our DFT code", "energy_above_hull_meV_per_atom": 0, "magnetic_order": "none"}, "notes_on_the_results": {"notes": ["Part of Y 4d lies far down, among the s bands, which pull its lower mark down to −10.6 eV, and can pull its centre too, which comes out at −2.84 eV, so neither is given as a value."]}, "run_times": {"this_property": ["Our DFT code, r²SCAN+rVV10 single point with density of states (10 atoms, 100 k-points, 900-point k-mesh for the density of states): 37 s on 16 vCPUs (AMD EPYC)."]}}